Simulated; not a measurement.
{"formula": "Fe2IrBr8", "space_group": "Cm", "property": "magnetic ground state among collinear orders", "method": {"name": "r²SCAN+U+rVV10 (U = 2.5 eV on Fe)", "program": "dft", "known_error": "On oxides and halides with a U in our tests, it told rightly whether a magnet has a net moment or is an antiferromagnet in 158 of 184, missed measured ordered moments by 0.3 μB on average, and gave an order to 10 of 11 that really have none. Its competing phases and elements may have used any of our builds. Put on one zero, their energies agreed within 0.13 meV per atom in nine of ten, but about one magnetic run in fifty ended in another state."}, "notes": ["The moments are spins alone, and a site's is that within a sphere whose radius is about 0.4 of its atom's shortest bond.", "A label such as Fe2 counts that element's sites, in the structure's order.", "The values with spin–orbit coupling rest on a further run, with no atom moved and the spins started along c. All the others leave it out.", "In our tests on five chlorides and bromides, the gap in r²SCAN with a U was up to 1.5 eV too narrow.", "With a U, an order of the d orbitals can distort a crystal far more than it really does."], "caution": "Some of these results are doubtful; see the notes after them.", "values": {"magnetic_order": "antiferromagnetic", "kind_of_order_is_decided_in_this_method": true, "net_moment_μB_per_formula_unit": 0.0, "site_moments_μB": {"Fe2": [3.49, -3.49], "Fe1": [3.82, -3.82], "Ir": [0.1, -0.1], "Br4": [0.1, -0.1], "Br2": [0.06, -0.06], "Br3": [0.18, -0.18], "Br5": [0.11, -0.11]}, "with_spin_orbit": {"sizes_of_spin_moments_μB": {"Fe": {"from": 3.48, "to": 3.81}, "Br": {"from": 0.03, "to": 0.17}}}, "without_it_on_the_same_k_points": {"sizes_of_spin_moments_μB": {"Fe": {"from": 3.49, "to": 3.82}, "Br": {"from": 0.03, "to": 0.18}}}, "list_of_orders": [{"order": "the ground state's order (spins opposed in all of the Fe1–Fe2 pairs at 4.49 Å, none at 4.55 Å and none of the Fe2–Fe2 pairs at 6.30 Å)", "energy_meV_per_magnetic_atom": -4.2}, {"order": "spins opposed in none of the Fe1–Fe2 pairs at 4.49 Å, all at 4.55 Å and none of the Fe2–Fe2 pairs at 6.30 Å", "energy_meV_per_magnetic_atom": -4.2}, {"order": "spins opposed in all of the Fe1–Fe2 pairs at 4.49 Å, half at 4.55 Å and none of the Fe2–Fe2 pairs at 6.30 Å", "energy_meV_per_magnetic_atom": -4.1}, {"order": "parallel spins", "energy_meV_per_magnetic_atom": 0}]}, "structure": {"cell": {"a": 13.505, "b": 7.494, "c": 6.301, "beta": 90.12}, "sites": [["Fe", "2a", 0, 0, 0], ["Fe", "2a", 0.3238, 0, 0.8458], ["Ir", "2a", 0.1507, 0, 0.4201], ["Br", "2a", 0.3135, 0, 0.2345], ["Br", "2a", 0.4911, 0, 0.7457], ["Br", "2a", 0.8347, 0, 0.087], ["Br", "2a", 0.9902, 0, 0.6169], ["Br", "4b", 0.0843, 0.2401, 0.1793], ["Br", "4b", 0.2211, 0.2313, 0.6588]], "relaxed_in": "r²SCAN+U+rVV10 (U = 2.5 eV on Fe)", "starting_structure": "a calculated one from the Open Quantum Materials Database"}, "ground_state": {"method": "r²SCAN+U+rVV10", "program": "dft", "energy_above_hull_meV_per_atom": 98}, "notes_on_the_results": {"notes": ["By their coarse meshes of k-points, the list's energies can be several meV off.", "The crystal's relaxation began in space group C2/m with 11 atoms in the primitive cell, and didn't keep that symmetry.", "Spins are opposed in all of the Fe1–Fe2 pairs at 4.48 Å and in none at 4.54 Å. The spins form alternating (1 0 −1) layers, 2.9 Å apart.", "This is the lowest state found from 18 collinear starts. The list's distances and energies, per Fe, are from rougher runs with fewer k-points, on the structure relaxed from parallel spins. With the two compared states relaxed and with the full k-points, this state lies 4.3 meV per Fe below parallel spins. The list leaves out further states, from −3.2 up.", "The electrons with a U may settle in several states, and this is the lowest that a search found in this cell. The orbitals with a U have less symmetry than the starting structure, and the atoms were free to follow. A run that starts from free atoms' orbitals, with high parallel spins, ends instead in a metal. That lies 11 meV per atom above the lowest state that a search of the orbitals finds, with both on a starting guess that a learned potential had relaxed and DFT hadn't."]}}